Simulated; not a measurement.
{"formula": "AgCdAlTe3", "space_group": "Cm", "property": "point defect", "of": {"defect": "Ag vacancy"}, "method": {"name": "r²SCAN+rVV10 supercell at one k-point, searched from several starting structures in PBEsol, corrected for its size, and set against HSE06's band edges", "program": "VASP 6.6.1, with our DFT code for the band edges and the permittivity, and pydefect 0.10.1 for the correction"}, "notes": ["Charges from +1 to −1 were calculated, in a supercell of 48 atoms whose images lie 10.9 Å apart. There, at one mean-value k-point, away from Γ, VASP relaxed seven defect structures with PBEsol, and then, with r²SCAN+rVV10, the best at each charge that the defect held. A relaxation stops, often at its first step in the second functional, once it is predicted to gain under 4 meV more in the first or 8 meV in the second, and that gain is counted. One that runs out of steps may have up to 50 meV left. The size correction (after Kumagai and Oba) uses a static permittivity of 9.8 to 10.3 by axis.", "The remaining notes are on the crystal's structure and ground state.", "r²SCAN+rVV10 puts Cu's and Ag's filled d levels too high, so such a compound's gap is typically 0.6 to 1.1 eV too narrow, and can close."], "structure": {"cell": {"a": 14.828, "b": 4.427, "c": 6.434, "beta": 115.74}, "sites": [["Ag", "2a", 0, 0, 0], ["Cd", "2a", 0.3283, 0, 0.3257], ["Al", "2a", 0.6595, 0, 0.6421], ["Te", "2a", 0.1602, 0, 0.8833], ["Te", "2a", 0.5014, 0, 0.2558], ["Te", "2a", 0.8242, 0, 0.5899]], "relaxed_in": "r²SCAN+rVV10", "starting_structure": "a calculated one, made by putting other elements into a structure from the Materials Project or the Crystallography Open Database and relaxing it with the learned potential PET-OMat"}, "values": {"host_band_gap_eV": 1.32, "stable_charges": [0, -1], "transition_levels": [{"charges": "0/-1", "above_valence_band_eV": 0.08, "below_conduction_band_eV": 1.24, "kind": "shallow acceptor"}], "formation_energy_with_fermi_level_at_valence_band_top_eV": {"+1": 1.22, "0": 0.51, "-1": 0.59}, "formation_energy_with_fermi_level_in_mid_gap_eV": -0.07, "growth_for_these_energies": {"favours_the_defect": "most", "chemical_potentials_from_elements_at_0_K_eV": {"Ag": -0.17}, "in_equilibrium_with": ["the phases into which the crystal would decompose, in its place", "elemental Te", "solid CdTe from the Materials Project", "solid AgAlTe₂ from the Materials Project", "solid CdAl₂Te₄ from the Materials Project"]}, "opposite_growth": {"chemical_potentials_from_elements_at_0_K_eV": {"Ag": 0.0}, "in_equilibrium_with": ["the phases into which the crystal would decompose, in its place", "elemental Ag"], "adds_to_formation_energy_eV": 0.17}}, "ground_state": {"method": "r²SCAN+rVV10", "program": "our DFT code", "energy_above_hull_meV_per_atom": 20, "magnetic_order": "none"}, "notes_on_the_results": {"notes": ["Aligned by the mean electrostatic potential, HSE06's valence-band top lies 0.30 eV below r²SCAN+rVV10's, and its conduction-band bottom 0.12 eV above r²SCAN+rVV10's, whose gap is 0.90 eV with the supercell's settings. These values leave out spin–orbit coupling, which narrows the ground state's gap by 0.07 eV. Unless it is said below, a deep level stays put while those edges move, so its depth changes by that edge's shift.", "The level (0/−1) is shallow: no deeper state of its hole was found by a search that began in PBEsol, and a hydrogen-like model with a calculated band mass of 0.63 free-electron masses binds it by roughly 0.084 eV. No positive state was found to be stable in the gap (though the crossing (+1/−1) lies only 0.32 eV inside the valence band).", "At a charge of −1, its 4 nearest Te (at first 2.75 to 2.79 Å away) move about 0.2 Å inwards.", "At a charge of +1 it or the atoms near it can rearrange, but the best such structure that was found misses being stable by 0.72 eV where it comes nearest: its 4 nearest Te (at first 2.75 to 2.79 Å away) move by 0.2 to 0.6 Å inwards, and two Te have formed a bond of 2.88 Å.", "These energies put the crystal 20 meV per atom above its competing phases of other formulas, which is within the functional's error, so it is taken as level with them, which narrows the chemical potentials' range or fixes them.", "With the Fermi level less than 0.73 eV below the conduction-band bottom its energy is below zero, so it would form until it had pushed the Fermi level back."], "on_the_method": {"known_error": "This sort of defect wasn't checked systematically, but donors' levels deeper than 0.1 eV were 0.4 eV from measured ones on average, and anion vacancies' 0.6 eV; formation energies were 0.5 eV off for Schottky and Frenkel pairs, nearly all in halides, and a like calculation of neutral oxygen vacancies was 0.8 eV off."}}, "run_times": {"this_property": ["Our DFT code, r²SCAN single point, 2 runs (6 atoms): 5 s (48 k-points) and 29 s (192 k-points) on 4 vCPUs.", "Our DFT code, r²SCAN single point with band energies (6 atoms, 135 k-points, bands at 164 k-points): 17 s on 16 vCPUs (Intel Xeon).", "Our DFT code, r²SCAN single point with band energies (6 atoms, 135 k-points, bands at 21 k-points): 22 s on 4 vCPUs (Intel Xeon Platinum 8488C).", "Our DFT code, HSE06 single point with band energies (6 atoms, 72 k-points, bands at 2 k-points): 77 s on 16 vCPUs (AMD EPYC).", "Our DFT code, HSE06 single point (6 atoms, 72 k-points): 59 s on 16 vCPUs (AMD EPYC).", "Our DFT code, r²SCAN single point with band energies (6 atoms, 135 k-points, bands at 4 k-points): 14 s on 4 vCPUs (AMD EPYC).", "Our DFT code, r²SCAN DFPT Γ-point phonons, permittivity and Born charges with their ground state (6 atoms, 135 k-points, further k-points of its own for the field's response): 66 s on 16 vCPUs (AMD EPYC).", "pydefect, finite-size charge corrections, 12 runs: 2 to 4 s each on 4 vCPUs (AMD EPYC), summing to 33 s.", "Its runs, timed or not, include those on the perfect crystal, and any on an element, but not those behind its hull of competing phases."]}}